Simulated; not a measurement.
{"material": "amorphous Ti₆₅Ga₁₃La₁₂Hf₁₀ oxide", "family": "optical oxide films and glasses", "design": {"base": "Ti", "second": "Ga", "second_percent": 13, "third": "La", "third_percent": 12, "fourth": "Hf", "fourth_percent": 10}, "nominal_atomic_percent": {"Ga": 4.52, "Hf": 3.48, "La": 4.17, "O": 65.22, "Ti": 22.61}, "method": "One cell of this glass, which learned potentials quenched from the melt and DFT then relaxed. One cell's values scatter about the glass's. Springs kept the hot anions from pairing. So fast a quench leaves more disorder than a real glass has, and the composition may really crystallise or unmix. VASP then calculated the cells in r²SCAN+rVV10 at one k-point, without spin. A cell counts as relaxed if no force is over 0.15 eV/Å. A learned potential proposes how the ions follow a strain or a field, and directions in which it slides are pinned. That can leave one cell's modulus a fifth too high. The moduli are Voigt's averages, an upper bound. Neighbours are counted within 1.32 times the cation's usual distance to its three nearest anions, and their means are over the cations. The mean bond length averages each kind of bond's median. The formation energy is from the elements' crystals and molecules, whose runs had their own cutoff and k-meshes, with no correction. The electrons' responses are plain r²SCAN's. The spectrum is of independent electrons on a finer mesh, with the empty bands raised by HSE06's shift. Tauc's line is fitted where α is 30,000 to 200,000 per cm, and no gap is given where it ends well below the cells' lowest transitions. The index is at 633 nm, from ε∞ in a finite field, with that spectrum's dispersion.", "check_against_measurements": {"summary": "Against measurements on dense films and bulk glasses of oxides and oxynitrides, this method's mean error, and its root-mean-square error in a change, were: density 1% low and 5% (45 cases); Young's modulus 18% low and 21% (29 cases); index 1% high and 3% (34 cases); dielectric constant κ 3% low and 37% (76 cases); Tauc gap 13% low and 23% (31 cases, and 1 with no value). Over amorphous materials of all sorts, they were 1% high and 2% for 50 bond lengths, and 1% high and 13% for 53 coordination numbers. No formation energy or thermal conductivity was compared.", "properties": {"density": {"bar": "met", "least_change_taken_as_resolved": "12%"}, "Young's modulus": {"bar": "missed, with an error in a change of 21% (23% among films), against a bar of 11% and 64% for predicting no change", "least_change_taken_as_resolved": "26%"}, "refractive index": {"bar": "missed, with an error in a change of 4.1% among films, against a bar of 3.5% and 19% for predicting no change", "least_change_taken_as_resolved": "7%"}, "dielectric constant κ": {"bar": "missed, with an error in a change of 37% (45% among films), against a bar of 15% and 90% for predicting no change", "least_change_taken_as_resolved": "57%"}, "Tauc gap": {"bar": "missed, with an error in a change of 23%, against a bar of 9% and 39% for predicting no change", "least_change_taken_as_resolved": "26%"}, "mean bond length": {"bar": "missed, with an error in a change of 2.7% among films, against a bar of 2% and 22% for predicting no change", "least_change_taken_as_resolved": "4%"}, "mean coordination number": {"bar": "missed, with an error in a change of 13% (15% among films), against a bar of 10% and 69% for predicting no change", "least_change_taken_as_resolved": "17%"}}}, "atoms_in_the_cell": {"Ga": 4, "Hf": 4, "La": 4, "O": 66, "Ti": 23}, "density_g_per_cm3": 5.336, "youngs_modulus_gpa": 130.177, "mean_coordination": 6.057, "mean_bond_length_angstrom": 2.06, "formation_energy_ev_per_atom": -3.312, "static_dielectric_constant": 29.295, "refractive_index": 2.327, "tauc_gap_ev": 4.128, "bulk_modulus_gpa": 93.467, "shear_modulus_gpa": 51.337, "electronic_dielectric_constant": 5.139, "hse06_gap_between_levels_at_gamma_ev": 4.06, "failures": [], "structure_from_the_learned_potential": {"cubic_cell_side_angstrom": 10.525, "positions_angstrom": {"Ga": [[8.542, 2.529, 4.765], [6.194, 9.103, 7.962], [0.494, 9.469, 3.223], [4.34, 3.971, 9.966]], "Hf": [[6.889, 6.383, 10.216], [8.065, 6.536, 2.846], [6.908, 1.524, 10.035], [3.463, 8.347, 6.728]], "La": [[2.687, 7.871, 0.237], [8.434, 4.655, 7.445], [5.119, 1.551, 6.483], [4.342, 1.433, 2.708]], "O": [[1.288, 4.084, 4.354], [9.902, 1.969, 3.501], [5.068, 2.445, 9.162], [6.547, 5.7, 5.872], [2.026, 2.232, 2.486], [1.579, 6.204, 1.915], [5.248, 0.042, 10.116], [3.787, 5.246, 8.771], [5.95, 2.317, 1.134], [8.368, 7.178, 7.102], [7.29, 7.832, 1.306], [4.528, 9.894, 7.635], [2.242, 10.124, 9.727], [2.485, 7.689, 8.368], [1.219, 6.774, 4.587], [9.804, 10.008, 1.923], [3.232, 2.494, 4.803], [5.098, 0.003, 4.636], [0.249, 3.913, 0.614], [8.968, 0.867, 9.412], [7.939, 5.265, 1.131], [8.865, 6.401, 9.515], [0.248, 6.288, 7.444], [0.501, 0.695, 7.936], [7.551, 10.404, 0.937], [3.053, 1.459, 7.6], [9.674, 7.458, 1.599], [8.995, 1.219, 6.156], [7.287, 8.648, 9.445], [9.716, 9.246, 7.183], [6.174, 5.808, 3.098], [9.495, 4.093, 5.488], [7.731, 3.916, 3.528], [3.924, 8.083, 4.626], [5.604, 4.904, 0.607], [3.288, 6.232, 6.514], [3.978, 6.958, 2.037], [8.999, 6.716, 4.666], [1.329, 0.279, 4.183], [6.999, 3.014, 5.777], [7.176, 8.309, 4.081], [2.392, 2.81, 9.424], [5.342, 7.56, 7.283], [5.118, 7.706, 10.329], [1.23, 6.118, 9.904], [6.373, 5.405, 8.538], [8.387, 2.458, 1.178], [1.939, 8.65, 2.517], [1.968, 4.172, 6.992], [7.314, 9.53, 6.506], [7.464, 1.165, 3.579], [3.472, 5.367, 3.893], [10.192, 8.838, 9.842], [7.917, 3.237, 9.393], [4.725, 4.074, 6.09], [9.847, 5.274, 2.803], [10.377, 3.285, 8.469], [6.826, 0.796, 8.086], [3.283, 4.148, 1.042], [9.92, 9.295, 4.729], [3.297, 1.406, 0.62], [5.082, 9.509, 2.174], [0.932, 1.889, 5.96], [0.469, 1.478, 0.22], [1.874, 9.471, 6.321], [5.245, 3.584, 3.143]], "Ti": [[0.513, 10.479, 5.997], [8.879, 8.852, 0.689], [9.719, 7.506, 8.271], [1.159, 2.184, 4.089], [8.503, 8.338, 5.592], [2.948, 4.221, 5.323], [6.897, 3.784, 1.845], [8.55, 0.27, 7.543], [3.629, 1.018, 9.389], [1.485, 2.515, 7.672], [9.631, 2.765, 10.03], [8.621, 1.023, 2.319], [5.946, 9.161, 0.524], [5.093, 5.723, 7.203], [0.178, 5.781, 1.024], [6.207, 4.376, 4.716], [1.905, 2.813, 0.75], [5.431, 8.971, 3.897], [2.578, 7.153, 3.508], [2.027, 5.899, 8.154], [0.483, 0.039, 9.593], [4.422, 5.246, 2.275], [10.419, 5.371, 4.489]]}}, "structure_relaxed_by_dft": {"cubic_cell_side_angstrom": 10.486, "positions_angstrom": {"Ga": [[8.524, 2.425, 4.773], [6.144, 9.094, 8.015], [0.482, 9.408, 3.12], [4.432, 3.938, 9.888]], "Hf": [[6.913, 6.371, 10.186], [8.063, 6.578, 2.911], [6.857, 1.522, 9.995], [3.355, 8.213, 6.756]], "La": [[2.642, 7.675, 0.175], [8.409, 4.662, 7.369], [5.031, 1.628, 6.541], [4.249, 1.438, 2.602]], "O": [[1.31, 4.065, 4.266], [9.879, 1.937, 3.462], [5.16, 2.454, 9.031], [6.535, 5.674, 5.82], [1.988, 2.3, 2.329], [1.488, 6.199, 1.84], [5.236, 0.036, 10.221], [3.891, 5.328, 8.759], [5.902, 2.332, 1.125], [8.457, 7.133, 7.213], [7.236, 7.794, 1.35], [4.399, 9.842, 7.788], [2.232, 9.98, 9.805], [2.269, 7.53, 8.285], [1.244, 6.776, 4.567], [9.851, 10.064, 1.765], [3.236, 2.466, 4.711], [5.072, 0.103, 4.709], [0.11, 3.946, 0.61], [8.934, 0.828, 9.412], [7.998, 5.28, 1.171], [8.909, 6.402, 9.589], [0.253, 6.016, 7.345], [0.514, 0.645, 7.913], [7.515, 10.342, 0.973], [2.957, 1.579, 7.89], [9.606, 7.537, 1.705], [9.0, 1.12, 6.156], [7.274, 8.6, 9.497], [9.768, 9.15, 7.114], [6.215, 5.721, 3.073], [9.488, 3.99, 5.444], [7.703, 3.782, 3.524], [3.907, 8.08, 4.638], [5.662, 4.899, 0.6], [3.277, 6.118, 6.487], [3.978, 6.939, 2.02], [8.964, 6.635, 4.771], [1.35, 0.274, 4.082], [6.978, 2.951, 5.792], [7.18, 8.258, 4.12], [2.051, 3.672, 9.245], [5.278, 7.572, 7.25], [5.106, 7.686, 10.288], [1.0, 6.14, 9.825], [6.405, 5.437, 8.489], [8.343, 2.417, 1.161], [1.979, 8.637, 2.444], [1.929, 4.093, 6.829], [7.313, 9.402, 6.543], [7.479, 1.037, 3.623], [3.475, 5.387, 3.85], [10.155, 8.803, 9.802], [7.841, 3.238, 9.371], [4.719, 4.04, 6.064], [9.794, 5.297, 2.865], [10.175, 3.201, 8.336], [6.78, 0.646, 8.097], [3.336, 4.252, 0.996], [9.899, 9.25, 4.654], [3.238, 1.729, 0.248], [5.079, 9.494, 2.297], [0.969, 1.869, 5.908], [0.592, 1.615, 0.018], [1.961, 9.536, 6.289], [5.215, 3.555, 3.143]], "Ti": [[0.532, 10.444, 5.922], [8.788, 8.851, 0.63], [9.92, 7.351, 8.292], [1.197, 2.164, 3.986], [8.545, 8.26, 5.644], [2.951, 4.223, 5.234], [6.922, 3.779, 1.843], [8.543, 0.165, 7.539], [3.641, 0.654, 9.326], [1.342, 2.535, 7.679], [9.538, 2.783, 10.004], [8.6, 0.989, 2.318], [5.9, 9.068, 0.659], [5.099, 5.716, 7.162], [0.004, 5.822, 0.999], [6.204, 4.306, 4.694], [1.886, 3.053, 0.591], [5.44, 9.012, 4.032], [2.589, 7.163, 3.467], [2.0, 5.539, 8.19], [0.455, 0.048, 9.581], [4.464, 5.241, 2.253], [10.41, 5.334, 4.531]]}}, "run_times": ["melt and quench on the learned potential PET-MAD-S 1.6 (with VASP's single points, to correct its pressure), 6 runs (101 to 103 atoms): 7,504 to 7,943 s each on 4 vCPUs (AMD EPYC).", "r²SCAN+rVV10 relaxation in VASP, 6 runs (101 to 103 atoms): 830 to 10,174 s each on 16 vCPUs (AMD EPYC, Intel Xeon).", "r²SCAN response to a field in VASP, 4 runs (101 to 103 atoms): 1,297 to 3,563 s each on 16 vCPUs (AMD EPYC, Intel Xeon).", "r²SCAN response to a field in VASP (again, by damped steps, as the Born charges had missed their sum rule) (101 atoms): 3,183 s on 16 vCPUs (AMD EPYC).", "r²SCAN+rVV10 force constants in VASP, 4 runs (101 to 103 atoms): 1,189 to 2,107 s each on 16 vCPUs (AMD EPYC, Intel Xeon).", "r²SCAN+rVV10 elastic constants in VASP, 6 runs (101 to 103 atoms): 2,240 to 5,141 s each on 16 vCPUs (AMD EPYC, Intel Xeon).", "HSE06 levels in VASP, 4 runs (101 to 103 atoms): 317 to 646 s each on 16 vCPUs (AMD EPYC).", "r²SCAN optical spectrum in VASP, 4 runs (101 to 103 atoms): 819 to 1,169 s each on 16 vCPUs (AMD EPYC, Intel Xeon)."]}